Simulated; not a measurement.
{"formula": "C11H12Cl2N2S2", "space_group": "Fdd2", "property": "spin–orbit splittings at the band edges", "method": {"name": "r²SCAN with spin–orbit coupling", "program": "dft", "known_error": "In our tests on 11 semiconductors with no atom heavier than tellurium, r²SCAN's split-off energies were typically 5% under the measured ones (in Carrier and Wei, arXiv:cond-mat/0403409), while its gaps are usually too narrow, and its spin splittings have had only one test against measurement (Sakano et al., arXiv:1205.3005)."}, "notes": ["The bands, and so the gap, were made self-consistent with spin–orbit coupling, with no atom moved.", "Coordinates of k are in the reciprocal axes of the conventional cell.", "The remaining notes are on the crystal's structure and ground state.", "In a crystal of molecules, the gap in r²SCAN+rVV10 was typically 35 to 45% narrower than by G₀W₀ in our tests."], "values": {"r²SCAN_gap_without_the_coupling_eV": 3.04, "r²SCAN_gap_with_the_coupling_eV": 3.04, "valence_top_at": "near k = (0.08, 0.08, 0.42)", "conduction_bottom_at": "near k = (0.5, 0, 0)", "valence_spin_splitting_meV": 1, "conduction_spin_splitting_meV": 2}, "structure": {"cell": {"a": 17.205, "b": 18.915, "c": 7.837}, "sites": [["C", "8a", 0, 0, 0], ["C", "16b", 0.0193, 0.1494, 0.8444], ["C", "16b", 0.0253, 0.2181, 0.7881], ["C", "16b", 0.0821, 0.1031, 0.8195], ["C", "16b", 0.099, 0.4474, 0.9331], ["C", "16b", 0.1009, 0.379, 0.9883], ["H", "16b", 0.0113, 0.4542, 0.5812], ["H", "16b", 0.0205, 0.2429, 0.3033], ["H", "16b", 0.0345, 0.3665, 0.4057], ["H", "16b", 0.0497, 0.4698, 0.8676], ["H", "16b", 0.0499, 0.3467, 0.9674], ["H", "16b", 0.0975, 0.2921, 0.6651], ["N", "16b", 0.0901, 0.2405, 0.7084], ["S", "16b", 0.0877, 0.0153, 0.8799], ["Cl", "16b", 0.0839, 0.1203, 0.3031]], "relaxed_in": "r²SCAN+rVV10", "starting_structure": "a measured one from the Crystallography Open Database"}, "ground_state": {"method": "r²SCAN+rVV10", "program": "dft", "energy_above_hull_meV_per_atom": 206, "magnetic_order": "none"}, "notes_on_the_results": {"notes": ["Without the coupling, neither edge is a threefold level that lies clear of the other bands, so no split-off energy is given.", "Spins at the valence edge: the band's two branches lie 1.1 meV apart. The edge is a valley away from the k-points at which time reversal makes them meet, so it has no linear coefficient.", "Spins at the conduction edge: the band's two branches lie 1.5 meV apart. The edge lies 0.183 Å⁻¹ from Γ, where time reversal makes them meet, and 22 meV lower than the band there. That is more than the splitting, so the edge has been moved by something else, and no linear coefficient describes it."]}, "run_times": {"this_property": ["r²SCAN single point, 2 runs (58 atoms): 12 s (3×3×3 k-mesh) and 19 s (60 k-points) on 16 vCPUs (AMD EPYC).", "r²SCAN single point with band energies, 3 runs (58 atoms, 3×3×3 k-mesh): from 19 s (bands at 33 k-points) to 25 s (bands at 17 k-points) on 16 vCPUs (AMD EPYC), summing to 69 s.", "r²SCAN+SOC single point with band energies (58 atoms, 3×3×3 k-mesh, with a search for the band edges over many further k-points): 95 s on 16 vCPUs (AMD EPYC).", "Together these used 52 vCPU-minutes."]}}